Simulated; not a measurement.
{"formula": "Li2Ba2SbAs", "space_group": "P-6m2", "property": "relaxed structure and formation energy", "method": {"name": "r²SCAN+rVV10", "program": "dft"}, "notes": ["A learned potential took the relaxation's first steps, and DFT finished it. No distortion of lower symmetry was looked for, except any that an order of spins or orbitals brings, so the crystal may be unstable against one.", "The values with spin–orbit coupling rest on a further run, with no atom moved. All the others leave it out.", "The hull is built from a list of measured and predicted phases of these elements, in the same method. Most of those were relaxed by a learned potential and then loosely by DFT, which in a few left the potential's cell as it was.", "A label such as Li1 counts that element's sites, in the structure's order.", "Our list of phases has no other structure of this formula, so none was compared.", "Without spin–orbit coupling, a narrow gap in r²SCAN+rVV10 of a compound of Sb, Te, Hg or Tl can be too wide as well as too narrow.", "With spin–orbit coupling a gap in r²SCAN+rVV10 is usually too narrow, so it needn't be nearer the real one than the gap without."], "structure": {"cell": {"a": 4.76, "c": 8.955}, "sites": [["Li", "1a", 0, 0, 0], ["Li", "1d", "1/3", "2/3", 0.5], ["Ba", "2i", "2/3", "1/3", 0.2402], ["Sb", "1b", 0, 0, 0.5], ["As", "1c", "1/3", "2/3", 0]], "relaxed_in": "r²SCAN+rVV10", "before_relaxation": {"source": "a calculated one from the Open Quantum Materials Database", "space_group": "P-6m2", "cell": {"a": 4.779, "c": 8.995}, "sites": [["Li", "1a", 0, 0, 0], ["Li", "1d", "1/3", "2/3", 0.5], ["Ba", "2i", "2/3", "1/3", 0.2406], ["Sb", "1b", 0, 0, 0.5], ["As", "1c", "1/3", "2/3", 0]]}}, "values": {"formation_energy_eV_per_atom": -1.155, "energy_above_hull_meV_per_atom": 14, "cohesive_energy_eV_per_atom": 3.41, "band_gap_eV": 1.1, "gap_is_direct": false, "least_direct_gap_eV": 1.19, "density_g_per_cm3": 4.59, "volume_Å3_per_atom": 29.28, "magnetic_order": "none", "formation_energy_with_spin_orbit_eV_per_atom": -1.157, "band_gap_with_spin_orbit_eV": 0.94, "least_direct_gap_with_spin_orbit_eV": 1.02, "dimensions_of_bonding": 3, "is_polar": false, "nearest_neighbours_Å": {"Li–As": 2.75, "Li–Sb": 2.75, "Li–Ba": 3.49}, "neighbours": {"Li1": "3 As at 2.75 Å and 6 Ba at 3.49 Å [LiAs₃ trigonal plane]", "Li2": "3 Sb at 2.75 Å and 6 Ba at 3.60 Å", "Ba": "6 Li (3 at 3.49 and 3 at 3.60 Å), 3 As at 3.49 Å and 3 Sb at 3.60 Å", "Sb": "3 Li at 2.75 Å and 6 Ba at 3.60 Å", "As": "3 Li at 2.75 Å and 6 Ba at 3.49 Å"}, "lowest_mixture_of_other_formulas": [{"formula": "LiBaAs", "space_group": "P6_3/mmc", "share_of_atoms": 0.5, "formation_energy_eV_per_atom": -1.191, "structure_is_by_analogy": true}, {"formula": "LiBaSb", "space_group": "P6_3/mmc", "share_of_atoms": 0.5, "formation_energy_eV_per_atom": -1.148, "structure_is_from": "the Materials Project"}], "energy_above_that_mixture_meV_per_atom": 14}, "notes_on_the_results": {"notes": ["Through its 3 As, Li1 shares edges with 6 Ba, and corners with 6 Li (Li–As–Li 120°) and 6 Ba. Through its 3 As, Ba shares a face with 1 Ba, edges with 3 Li, and corners with 3 Li and 12 Ba (Ba–As–Ba 86 to 134°). That count leaves out Sb.", "The formation energy is relative to bcc Li, bcc Ba, rhombohedral Sb and grey As.", "No moments survive from a start with parallel spins.", "The band gap is indirect, from Γ to M. The least direct gap lies at Γ."], "on_the_method": {"known_error": "On compounds with a large volume per atom in our tests, it missed measured formation enthalpies by 0.06 eV per atom and volumes by 1.7% on average. Its competing phases and elements may have used any of our builds. Put on one zero, their energies agreed within 0.13 meV per atom in nine of ten, but about one magnetic run in fifty ended in another state."}}, "run_times": {"relaxation_and_ground_state": ["The learned potential PET-MAD, first guess at the structure, which DFT may not use (6 atoms): 19 s on 4 vCPUs (AMD EPYC).", "r²SCAN+rVV10 single point, 3 runs (6 atoms): from 7 s (48 k-points) to 12 s (320 k-points) on 4 vCPUs (Intel Xeon), summing to 30 s.", "r²SCAN+rVV10 relaxation (6 atoms, 75 k-points, 4 steps): 10 s on 4 vCPUs (Intel Xeon).", "r²SCAN+rVV10 single point with band energies, 2 runs (6 atoms, 75 k-points): 10 s (bands at 18 k-points) and 14 s (bands at 56 k-points) on 4 vCPUs (Intel Xeon).", "r²SCAN+rVV10+SOC single point with band energies (6 atoms, 48 k-points, bands at 9 k-points): 17 s on 4 vCPUs (Intel Xeon).", "r²SCAN+rVV10+SOC single point with band energies (6 atoms, 48 k-points, with a search for the band edges over many further k-points): 8 s on 16 vCPUs (Intel Xeon).", "Together these used 8.8 vCPU-minutes."]}}